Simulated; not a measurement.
{"formula": "SrEuH2I2", "space_group": "P4mm", "property": "Mössbauer parameters", "of": {"nucleus": "151Eu"}, "method": {"name": "r²SCAN+rVV10", "program": "dft", "known_error": "In our tests its isomer shifts missed 26 measured ones by 1.3 mm/s on average, of a range of 14."}, "notes": ["The parameters are for atoms at rest. Velocities are for the γ ray of 21.54 keV. The coupling is eQVzz, for the ground level's tabulated quadrupole moment Q of +903 mb (Stone, IAEA, INDC(NDS)-0833, 2021).", "The isomer shift is against EuF₃, from the density at the nucleus by a straight line that is fitted to the measured shifts of 26 sites. It spreads the shifts of Eu(II) about half as widely again as they are measured. For Eu(III) it has held only in oxides and a fluoride. Beside Cl and Br, r²SCAN left that ion partly divalent, and its shift 4 mm/s too low. We haven't compared this nucleus's calculated couplings with measured ones.", "Spin–orbit coupling is left out, which can move the gradients at and beside Eu and I. In our tests it moved some heavy elements' by next to nothing, and Bi's in Bi₂Se₃ by over half.", "The gradients are those of the magnetic state, whose order, uneven filling of the orbitals or slight distortion can give a site a gradient or an asymmetry that the structure's symmetry forbids.", "The remaining notes are on the crystal's structure and ground state.", "r²SCAN can make the volume of a compound of divalent Eu 5% too small.", "r²SCAN puts europium's filled 4f states too high, so the real gap may be much wider than r²SCAN's.", "With spin–orbit coupling a gap in r²SCAN+rVV10 is usually too narrow, so it needn't be nearer the real one than the gap without.", "r²SCAN+rVV10 can choose the wrong magnetic order, or give one to a crystal that really has none."], "caution": "The crystal's structure or ground state is in some doubt; see the notes after the results.", "values": {"sites": {"Eu": {"isomer_shift_mm_per_s": -12.9, "quadrupole_coupling_mm_per_s": 10.78, "Vzz_1e21_V_per_m2": 8.58, "asymmetry": 0, "Vzz_axis": "along c"}}}, "structure": {"cell": {"a": 4.253, "c": 8.378}, "sites": [["Sr", "1a", 0, 0, 0], ["Eu", "1b", 0.5, 0.5, 0.3061], ["H", "2c", 0.5, 0, 0.1563], ["I", "1a", 0, 0, 0.4805], ["I", "1b", 0.5, 0.5, 0.8199]], "relaxed_in": "r²SCAN+rVV10", "starting_structure": "a calculated one from the Open Quantum Materials Database"}, "ground_state": {"method": "r²SCAN+rVV10", "program": "dft", "energy_above_hull_meV_per_atom": 3, "magnetic_order": "ferromagnetic", "kind_of_order_is_decided_in_this_method": false}, "notes_on_the_results": {"notes": ["No hyperfine field is given, since in our tests at Eu and Gd its contact part was 3 to 8 times the whole measured field.", "The remaining notes are on the crystal's structure and ground state.", "The magnetic order is undecided, since the lowest states are too close to rank with confidence.", "The gap depends on the order: in r²SCAN+rVV10 and on the same k-points, another state, with opposed spins and no net moment, has a gap that is 0.21 eV wider."]}, "run_times": {"this_property": ["r²SCAN+rVV10 single point with electric field gradients (6 atoms, 288 k-points, spin-polarised): 46 s on 4 vCPUs (Intel Xeon)."]}}